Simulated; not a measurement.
{"formula": "Sr2Ag3In2", "space_group": "Cmcm", "property": "plasma frequency and Fermi velocity", "method": {"name": "r²SCAN", "program": "The DFT code and BoltzTraP2 26.3.1", "known_error": "In our tests on 28 metals, its plasma frequencies missed the measured ones by 13% in the median and were mostly too high, most of all in the magnets Fe and FeSn, at 1.7 and 2.6 times the measured."}, "notes": ["BoltzTraP2 interpolated the bands from 1791 irreducible k-points. The sums over the Fermi surface are at 300 K, without spin–orbit coupling. The plasma frequency is Drude's, unscreened. All electrons are taken to have one mean free path λ, which isn't calculated. Correlations that make electrons heavier are left out."], "values": {"plasma_frequency_eV": 3.54, "rms_fermi_velocity_1e5_m_per_s": 5.6, "resistivity_times_mean_free_path_1e-16_ohm_m2": 24.5, "lowest_plasma_frequency_eV": 2.83, "highest_plasma_frequency_eV": 3.92, "resistivity_times_mean_free_path_along_best_axis_1e-16_ohm_m2": 20.9, "resistivity_times_mean_free_path_along_worst_axis_1e-16_ohm_m2": 34.6}, "structure": {"cell": {"a": 4.602, "b": 20.347, "c": 7.961}, "sites": [["Sr", "4c", 0, 0.0592, 0.25], ["Sr", "4c", 0, 0.8498, 0.25], ["Ag", "4c", 0, 0.2268, 0.25], ["Ag", "8f", 0, 0.4403, 0.0734], ["In", "8f", 0, 0.3078, 0.5558]], "relaxed_in": "r²SCAN", "starting_structure": "a calculated one from the Alexandria database"}, "ground_state": {"method": "r²SCAN", "program": "dft", "energy_above_hull_meV_per_atom": 39, "magnetic_order": "none"}, "notes_on_the_results": {"notes": ["The plasma frequency is 3.92 eV along c, 3.78 along a and 2.83 along b, with a root mean square of 3.54. On their own k-mesh, these sums have 0.41 states per eV and atom at the Fermi level.", "The resistivity times λ is 20.9 × 10⁻¹⁶ Ω m² along a, 21.8 along c and 34.6 along b, with a harmonic mean of 24.5."]}, "run_times": {"this_property": ["r²SCAN single point with band energies, 10 runs (14 atoms, 120 k-points): from 13 s (bands at 42 k-points) to 66 s (bands at 895 k-points) on 16 vCPUs (AMD EPYC), summing to 6.7 min.", "BoltzTraP2, band interpolation and Boltzmann transport, 5 runs (14 atoms, 10 bands): from 2 s (42 irreducible k-points) to 18 s (1,791 irreducible k-points) on 4 vCPUs (Intel Xeon), summing to 36 s.", "Together these used 1.8 vCPU-hours."]}}